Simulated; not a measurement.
{"formula": "EuTiO3", "space_group": "Pm-3m", "property": "the elastic constants, and the bulk, shear and Young's moduli", "method": {"name": "small strains, starting from the crystal as relaxed in LAK", "program": "VASP 6.6.1", "run_in": "LAK", "as_run": ["VASP strained the relaxed crystal, in LAK."], "in_general": "The cell is strained slightly along each independent direction, its atoms are relaxed, and the elastic constants are read from the stresses, in the ground state's own method and magnetic order. The moduli are Hill's means for a dense polycrystal at 0 K. They say how a perfect crystal gives at first, and nothing of when it yields or breaks. Our DFT code, VASP or ABINIT gives the forces and stresses, and our own scripts fit the constants to them. Outside our DFT code they also relax the atoms, and they correct VASP's stress for its cutoff.", "caveats": ["The ground state's runs didn't search the filling of the open d or f shell, so a state of lower energy, perhaps with a gap, may have been missed."]}, "notes": ["VASP strained the relaxed crystal, in LAK."], "values": {"bulk_modulus_in_GPa": 193, "shear_modulus_in_GPa": 112, "Young's_modulus_in_GPa": 281}, "structure": {"cell": {"a": 3.93}, "sites": [["Eu", "1a", 0, 0, 0], ["Ti", "1b", 0.5, 0.5, 0.5], ["O", "3c", 0, 0.5, 0.5]], "relaxed_in": "LAK", "starting_structure": "a measured one from the Crystallography Open Database"}, "notes_on_the_results": {"notes": ["Elastic constants in GPa (atoms relaxed under strains of about 2%): C₁₁ = 351, C₁₂ = 114, C₄₄ = 108.", "A polycrystal, by Hill's mean: bulk modulus 193 GPa, shear modulus 112 GPa, Young's modulus 281 GPa, Poisson's ratio 0.26."]}, "run_times": {"this_calculation": ["The learned potential PET-OMat, finite-difference Hessian to precondition DFT's relaxation, 3 runs (10 atoms): 1 s each on 4 vCPUs (Intel Xeon), summing to 3 s.", "VASP, LAK relaxation in a fixed cell for the elastic constants, 2 runs (10 atoms, 11×11×11 k-mesh, spin-polarised, 1 step): 26 to 34 min each on 32 vCPUs.", "VASP, LAK relaxation in a fixed cell for the elastic constants (10 atoms, 11×11×11 k-mesh, spin-polarised, 1 step): 10 min on 16 vCPUs (Intel Xeon).", "Together these used 35 vCPU-hours."]}}